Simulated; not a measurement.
{"material": "Cu(001) on TiO₂-ended SrTiO₃(001) (cubic perovskite structure)", "family": "metal films on oxides and halides", "design": {"metal": "Cu(001)", "substrate": "SrTiO3(001):TiO2"}, "interface": "Cu(001) on TiO₂-ended SrTiO₃(001) (cubic perovskite structure)", "metal_structure": "fcc", "model": "A clean film on a clean face, at 0 K. It is strained to a common cell with at least six of its atoms to a layer, and never to a smaller one or a multiple of that, even where the two lattices match, so it usually meets the face at many different sites. The work of adhesion is the work to part them, or twice the metal's surface energy if that is less. The contact angle follows from it by the Young–Dupré equation.", "method": "r²SCAN+rVV10 with PAW at 450 eV, in the DFT code. The learned potential PET-MAD searched for the face's reconstruction and the film's placing, and DFT relaxed the lowest that it found, with the ceramic's lower half held and the film's outer layers rigid. There is no dipole correction. Each material's crystal and surface energy, and an insulator's band edges, were calculated once beforehand, and aren't among this design's timed runs.", "check_against_measurements": {"summary": "The work of adhesion was compared with published wetting, mostly read at second hand (Harding 1970, Ogino 1973, Li 1992, Gladkikh 2015, and others). Nearly all is of liquid drops, whose works were divided by 0.78, the median ratio of the liquids' measured tensions to the calculated surface energies. On 46 pairs, changes were 0.73 J/m² off, against 0.84 for predicting none, but changes of substrate alone were no better than predicting none, and Fe, Co and Ni on silica came out about 1 J/m² too low. So the least change is supported only for a change of metal. A single contact angle, fitted to all pairs, does better, at 0.60. Pairs that reacted in the laboratory were left out, though some are allowed here, such as Ti on MgO. The angle was not scored, and the height and the barrier are unchecked. Three pairs that were found later, on Y₂O₃ and BaTiO₃, were missed by 0.4 to 0.6 J/m², and leave those figures nearly as they are. Only 16 of the listed crystals were compared, so the rest are unchecked, as are films of Sb, Bi and compounds.", "properties": {"work of adhesion": {"bar": "missed, with an error in a change of 0.73 J/m² where at most 0.45 was allowed, and 73% of signs right where 80% were needed", "least_change_taken_as_resolved": "0.8 J/m²"}}, "failed": {"a work of adhesion's change between two substrates": "an error in a change of 0.68 J/m², against a bar of 0.45 and 0.60 for predicting no change"}}, "known_limit": "The work to part is the strained film's, while the metal's surface energy is the unstrained one. The contact angle, the cap on the work of adhesion and any interface energy therefore mix the two, and may be biased where the strain changes the film's area by over 5%, as it does in this cell. The size of that bias wasn't calculated.", "warnings": ["A barrier below about 1 eV may be no barrier at all, since r²SCAN's Fermi level stops near its own conduction edge, which lies up to 0.8 eV below HSE06's.", "There is no Hubbard U, and no spin unless the metal is a magnet, so electrons that pass to the oxide's cations are poorly described."], "work_of_adhesion_J_per_m2": 1.26, "work_to_part_J_per_m2": 1.26, "work_to_part_before_sides_relax_J_per_m2": 1.57, "work_to_part_by_PET_MAD_J_per_m2": 0.87, "given_back_as_sides_relax_J_per_m2": {"film": 0.1, "ceramic": 0.21}, "contact_angle_degrees": 112, "metal_surface_energy_J_per_m2": 2.02, "ceramic_surface_energy_mean_of_both_faces_J_per_m2": 1.43, "first_layer_above_highest_ceramic_atom_angstrom": 2.09, "first_layer_to_nearest_ceramic_atom": {"Cu–Sr": {"least_angstrom": 4.16, "mean_angstrom": 4.46, "film_atoms": 9, "film_atoms_near_the_least": 5, "near_means_within_angstrom": 0.35}, "Cu–O": {"least_angstrom": 2.02, "mean_angstrom": 2.53, "film_atoms": 9, "film_atoms_near_the_least": 4, "near_means_within_angstrom": 0.35}, "Cu–Ti": {"least_angstrom": 2.68, "mean_angstrom": 2.92, "film_atoms": 9, "film_atoms_near_the_least": 8, "near_means_within_angstrom": 0.35}}, "in_the_top_angstrom_of_a_cell_of_the_bare_face": "2 O and 1 Ti", "area_angstrom2": 60.7, "film_principal_strains": [0.0318, 0.0318], "angle_as_laid_between_film_shortest_in_plane_bond_and_face_shortest_repeat_degrees": 0.0, "k_mesh": [3, 3, 1], "electron_barrier_with_HSE06_edges_eV": 0.24, "ceramic_HSE06_gap_on_its_mesh_eV": 3.36, "barrier_range_over_the_middle_atoms_eV": 0.37, "barrier_definition": "The bulk's HSE06 conduction edge, lined up on the electrostatic potential at the slab's middle atoms, less the slab's r²SCAN+rVV10 Fermi level. The range is the span of those atoms' line-ups. That span is between single sites of a thin, relaxed slab, and isn't the mean's error. In 173 test designs the innermost atoms alone moved the mean by at most about 0.25 eV.", "bulk_HSE06_and_r2SCAN_edges_seconds_on_16_CPUs": 19, "structure_relaxed_by_PET_MAD": {"cell_angstrom": [[7.794, 0.0, 0.0], [0.0, 7.794, 0.0], [0.0, 0.0, 28.286]], "elements": ["Sr", "Sr", "Sr", "Sr", "O", "O", "O", "O", "Ti", "Ti", "Ti", "Ti", "O", "O", "O", "O", "O", "O", "O", "O", "Sr", "Sr", "Sr", "Sr", "O", "O", "O", "O", "Ti", "Ti", "Ti", "Ti", "O", "O", "O", "O", "O", "O", "O", "O", "Sr", "Sr", "Sr", "Sr", "O", "O", "O", "O", "Ti", "Ti", "Ti", "Ti", "O", "O", "O", "O", "O", "O", "O", "O", "Cu", "Cu", "Cu", "Cu", "Cu", "Cu", "Cu", "Cu", "Cu", "Cu", "Cu", "Cu", "Cu", "Cu", "Cu", "Cu", "Cu", "Cu", "Cu", "Cu", "Cu", "Cu", "Cu", "Cu", "Cu", "Cu", "Cu", "Cu", "Cu", "Cu", "Cu", "Cu", "Cu", "Cu", "Cu", "Cu"], "positions_angstrom": [[0.001, 0.001, 5.688], [0.001, 3.898, 5.688], [3.898, 0.001, 5.688], [3.898, 3.898, 5.688], [1.948, 1.948, 5.5], [1.948, 5.846, 5.5], [5.845, 1.948, 5.5], [5.845, 5.846, 5.5], [1.95, 1.949, 7.4], [1.95, 5.846, 7.4], [5.847, 1.949, 7.4], [5.847, 5.846, 7.4], [0.0, 1.949, 7.446], [0.0, 5.846, 7.446], [3.897, 1.949, 7.446], [3.897, 5.846, 7.446], [1.95, 0.0, 7.447], [1.95, 3.897, 7.447], [5.847, 0.0, 7.447], [5.847, 3.897, 7.447], [0.0, 0.0, 9.417], [0.0, 3.897, 9.417], [3.897, 0.0, 9.417], [3.897, 3.897, 9.417], [1.948, 1.948, 9.417], [1.948, 5.846, 9.417], [5.846, 1.948, 9.417], [5.846, 5.846, 9.417], [1.943, 1.933, 11.316], [1.945, 5.848, 11.318], [5.826, 1.935, 11.315], [5.823, 5.847, 11.317], [0.006, 1.962, 11.419], [0.006, 5.839, 11.43], [3.903, 1.947, 11.344], [3.903, 5.854, 11.331], [1.943, 0.004, 11.328], [1.963, 3.901, 11.429], [5.865, 0.004, 11.339], [5.846, 3.9, 11.425], [-0.02, 7.782, 13.341], [-0.018, 3.88, 13.326], [3.889, 7.786, 13.35], [3.884, 3.879, 13.341], [2.049, 1.841, 13.349], [2.073, 5.973, 13.343], [5.76, 1.855, 13.354], [5.738, 5.959, 13.349], [1.884, 1.929, 15.198], [1.89, 5.784, 15.184], [5.824, 1.932, 15.209], [5.832, 5.785, 15.198], [7.814, 1.996, 15.152], [7.814, 5.854, 15.111], [3.92, 2.019, 15.453], [3.919, 5.841, 15.478], [1.936, 0.029, 15.48], [1.952, 3.921, 15.112], [5.908, 0.027, 15.456], [5.881, 3.92, 15.132], [3.883, 5.226, 17.428], [3.876, 2.556, 17.423], [3.881, 7.777, 17.482], [1.261, 5.168, 17.745], [1.258, 2.619, 17.735], [1.325, 7.784, 17.434], [6.502, 5.171, 17.744], [6.504, 2.619, 17.732], [6.447, 7.784, 17.421], [5.155, 6.519, 19.242], [5.102, 3.89, 19.248], [5.154, 1.268, 19.234], [2.61, 6.515, 19.244], [2.663, 3.889, 19.246], [2.609, 1.269, 19.238], [-0.015, 6.572, 19.249], [-0.016, 3.89, 19.382], [-0.017, 1.217, 19.247], [3.88, 5.192, 21.006], [3.88, 2.594, 21.006], [3.88, 7.79, 21.006], [1.282, 5.192, 21.006], [1.282, 2.594, 21.006], [1.282, 7.79, 21.006], [6.479, 5.192, 21.006], [6.479, 2.594, 21.006], [6.479, 7.79, 21.006], [5.18, 6.491, 22.786], [5.18, 3.893, 22.786], [5.18, 1.295, 22.786], [2.582, 6.491, 22.786], [2.582, 3.893, 22.786], [2.582, 1.295, 22.786], [-0.016, 6.491, 22.786], [-0.016, 3.893, 22.786], [-0.016, 1.295, 22.786]]}, "structure_relaxed_by_DFT": {"cell_angstrom": [[7.794, 0.0, 0.0], [0.0, 7.794, 0.0], [0.0, 0.0, 28.286]], "elements": ["Sr", "Sr", "Sr", "Sr", "O", "O", "O", "O", "Ti", "Ti", "Ti", "Ti", "O", "O", "O", "O", "O", "O", "O", "O", "Sr", "Sr", "Sr", "Sr", "O", "O", "O", "O", "Ti", "Ti", "Ti", "Ti", "O", "O", "O", "O", "O", "O", "O", "O", "Sr", "Sr", "Sr", "Sr", "O", "O", "O", "O", "Ti", "Ti", "Ti", "Ti", "O", "O", "O", "O", "O", "O", "O", "O", "Cu", "Cu", "Cu", "Cu", "Cu", "Cu", "Cu", "Cu", "Cu", "Cu", "Cu", "Cu", "Cu", "Cu", "Cu", "Cu", "Cu", "Cu", "Cu", "Cu", "Cu", "Cu", "Cu", "Cu", "Cu", "Cu", "Cu", "Cu", "Cu", "Cu", "Cu", "Cu", "Cu", "Cu", "Cu", "Cu"], "positions_angstrom": [[0.001, 0.001, 5.688], [0.001, 3.898, 5.688], [3.898, 0.001, 5.688], [3.898, 3.898, 5.688], [1.948, 1.948, 5.5], [1.948, 5.846, 5.5], [5.845, 1.948, 5.5], [5.845, 5.846, 5.5], [1.95, 1.949, 7.4], [1.95, 5.846, 7.4], [5.847, 1.949, 7.4], [5.847, 5.846, 7.4], [0.0, 1.949, 7.446], [0.0, 5.846, 7.446], [3.897, 1.949, 7.446], [3.897, 5.846, 7.446], [1.95, 0.0, 7.447], [1.95, 3.897, 7.447], [5.847, 0.0, 7.447], [5.847, 3.897, 7.447], [0.0, 0.0, 9.417], [0.0, 3.897, 9.417], [3.897, 0.0, 9.417], [3.897, 3.897, 9.417], [1.948, 1.948, 9.417], [1.948, 5.846, 9.417], [5.846, 1.948, 9.417], [5.846, 5.846, 9.417], [1.957, 1.937, 11.316], [1.96, 5.851, 11.317], [5.839, 1.937, 11.315], [5.841, 5.849, 11.316], [-0.005, 1.956, 11.421], [-0.006, 5.833, 11.424], [3.893, 1.942, 11.326], [3.893, 5.847, 11.32], [1.928, -0.001, 11.32], [1.948, 3.895, 11.425], [5.852, -0.001, 11.326], [5.832, 3.895, 11.422], [-0.014, 7.784, 13.336], [-0.014, 3.882, 13.322], [3.89, 7.785, 13.335], [3.887, 3.882, 13.339], [2.067, 1.83, 13.334], [2.073, 5.974, 13.329], [5.735, 1.839, 13.339], [5.727, 5.966, 13.334], [1.892, 1.938, 15.182], [1.895, 5.79, 15.171], [5.834, 1.938, 15.194], [5.838, 5.789, 15.182], [7.804, 1.974, 15.1], [7.803, 5.84, 15.082], [3.908, 2.004, 15.438], [3.907, 5.816, 15.443], [1.921, 0.013, 15.447], [1.937, 3.908, 15.08], [5.893, 0.013, 15.438], [5.873, 3.908, 15.1], [3.881, 5.25, 17.386], [3.88, 2.556, 17.383], [3.886, 7.797, 17.493], [1.261, 5.17, 17.704], [1.264, 2.632, 17.694], [1.341, 7.786, 17.387], [6.517, 5.171, 17.699], [6.516, 2.63, 17.688], [6.441, 7.786, 17.384], [5.169, 6.512, 19.198], [5.114, 3.897, 19.198], [5.171, 1.284, 19.192], [2.605, 6.513, 19.201], [2.663, 3.897, 19.202], [2.604, 1.283, 19.196], [-0.01, 6.571, 19.203], [-0.012, 3.894, 19.332], [-0.01, 1.228, 19.197], [3.886, 5.196, 20.934], [3.886, 2.598, 20.934], [3.886, 7.794, 20.934], [1.288, 5.196, 20.934], [1.288, 2.598, 20.934], [1.288, 7.794, 20.934], [6.484, 5.196, 20.934], [6.484, 2.598, 20.934], [6.484, 7.794, 20.934], [5.185, 6.495, 22.714], [5.185, 3.897, 22.714], [5.185, 1.299, 22.714], [2.587, 6.495, 22.714], [2.587, 3.897, 22.714], [2.587, 1.299, 22.714], [-0.011, 6.495, 22.714], [-0.011, 3.897, 22.714], [-0.011, 1.299, 22.714]]}, "run_times": ["search of a film's placings with PET-MAD (96 atoms): 80 s on 16 vCPUs (AMD EPYC).", "r²SCAN+rVV10 relaxation of a slab, 5 runs (36 to 96 atoms): 53 to 280 s each on 16 vCPUs (AMD EPYC, Intel Xeon).", "r²SCAN+rVV10 levels of a slab (96 atoms): 118 s on 16 vCPUs (Intel Xeon)."]}